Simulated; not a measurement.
{"what": "the N 1s, In 3d, Hf 4f and O 1s XPS lines at a defect", "defect": "a vacancy of O", "passivant": "N", "place": "0.6 Å into the amorphous In₂O₃ from interface 1, amorphous In₂O₃ under amorphous HfO₂", "stack": "amorphous HfO₂ on amorphous In₂O₃", "series": ["XPS lines: the passivants of one O vacancy (at O237, a vacancy of O) in a stack of amorphous HfO₂ on amorphous In₂O₃, by the passivant"], "model": "The clean cell has 250 atoms and is 11.0 × 11.0 Å in the plane. It repeats 14 Å of amorphous In₂O₃ and 12 Å of amorphous HfO₂, with no vacuum. The periodic stack has 14 Å of amorphous In₂O₃ and 12 Å of amorphous HfO₂, with two abrupt interfaces and no hydrogen. Both glasses were melted and quenched together, with walls to keep their cations from mixing, on the learned potential NEP89, and then annealed on the learned potential PET-MAD, while a restraint kept the layers from polarising along the normal. This one was chosen from 8 that r²SCAN relaxed, by their energies, gaps, built-in fields and odd coordinations. r²SCAN aged it by keeping whichever of 420 local disturbances lowered it without ordering the glass further, and relaxed its atoms and its period at a fixed area. It is one model of many possible local structures.", "method": "XPS binding energies by ΔSCF in VASP 6.6.1, with plane waves to 420 eV and PAW potentials, in the screened hybrid HSE06, the meta-GGA r²SCAN and the GGA PBEsol, each self-consistent. A binding energy is the total energy with one core electron taken from one atom, less the ground state's, with the atoms held. The valence electrons relax about the hole. The hole is spherical and has no spin, and the other core electrons are frozen, so there are no multiplets, spin–orbit splittings, satellites or widths. The structures were relaxed beforehand in our DFT code's HSE06. The runs have the one k-point (¼, ¼, ¼). The electron leaves the cell, and the hole's periodic images are removed by this study's own solution of Komsa and Pasquarello's model, with the layers' calculated optical permittivities. That leaves a lone hole at its nearest interface, with the thick layer on each side going on for ever, and with any layer of under 8.5 Å between them as it is. No layer has free carriers. The defect has the lowest form that a search found near its site, from starts that were built by rule or proposed by learned potentials. It's named as it was built, and its bonds show what it became. Only a few of the added and near atoms have a hole. Most near ones were picked for a bond to an added atom or for the largest change of their potential in our DFT code, so they aren't typical. Each charge has the spin that a search for lower electronic states found in our DFT code, and keeps it with the hole. Of the charges that stayed at the defect, those given are up to three that HSE06 has lowest as the Fermi level crosses the upper half of the gap of amorphous In₂O₃, with the one at its top, and the neutral one of a bare O vacancy. None under −4 was tried, and those over +4 only for some impurities and added protons. The defect's own images are removed by that model too, with static permittivities, and its cell is lined up with the clean stack at the far atoms. The PAW files are Hf_sv_GW, In_d, N and O. VASP's warning from BRMIX comes once, as a charged cell's run starts from neutral atoms' densities, and is harmless there. Where mixing didn't settle, a run went on by direct minimisation, and any error from FEXCP is that first try's.", "known_errors": "Against measurements, this study's HSE06 values (r²SCAN's at metals) were off on average by 0.32 eV (28.4%) in 55 shifts of atoms at interfaces or defects (with the right sign in 50 of the 51 of 0.3 eV or more), 0.33 eV (12.1%) in 16 shifts between layers (with the right sign in 16 of the 16 of 0.3 eV or more) and 0.42 eV (42% of a typical shift of 1 eV) in 38 lines counted from another element's or from a metal's Fermi level. Our marks are 25% with nine right signs in ten for each of the first two groups, and 0.5 eV for the third. By those, the first misses. Without GeO₂'s values, whose miss led us to change Ge's PAW file, the first group was 0.29 eV (26.6%) off, and the first misses. 49 more measured values have no calculated one. A measured peak's assignment to a bonding is itself often inferred, and some were measured on another shell, as Ga's and Ge's 3d. Of the shifts in the first two groups, In's 2 were 0.20 eV (41%) off, too small; O's 12 were 0.50 eV (32.1%) off. As a test of the frozen core, HSE06's shifts between gas molecules were set against all-electron ΔSCF in PySCF: N 1s was, on average over 5 shifts, 0.07 eV (2%) off; In 3d was, in one shift, within 0.01 eV (1%); Hf 4f was, on average over 3 shifts, 0.29 eV (21%) too large; O 1s was, on average over 15 shifts, 0.02 eV (1%) off. In r²SCAN, a cell of twice the area moved six shifts in three clean stacks by up to 0.04 eV (4% of a shift of 1 eV), and a 4 × 4 mesh of k-points by up to 0.01. A shift between two layers includes this model's interface dipole. Its error can only be judged from the band offsets, which have the functional's own error too. Over this study's defects the size checks average 0.02, 0.03 and 0.07 eV at charges 0, ±1 and ±2 (about 9, 3 and 6% of the initial-state changes), though far-reaching forms have none. At ±3 and ±4, where few have one, the correction for the defect's images averages 0.4 eV (25%). No higher charge has one, so those are the least sure. ", "notes": ["With the defect in charge +5, the passivant has left the vacancy's neighbours, and bonds only to O197 and O61; the vacancy has moved or spread from the site that is named; Hf139 lies 1.5 Å from its own site in the clean stack; O197 lies 2.6 Å from its own site in the clean stack; N251 lies 2.7 Å from the site of O237, on which it was put; O107 has moved onto the site of O237; 56 bonds beyond the defect's own atoms have formed or broken, so the changes include a rearrangement of the stack; the far atoms' levels scatter by up to 0.16 eV about the model of its charge (16% of a shift of 1 eV), so the correction and line-up that all its values share are less sure. ", "Its lines weren't calculated.", "No value is given where it wasn't run, as r²SCAN's hole had drawn electrons into an empty level. That is so in HSE06 for N251 in charge +5.", "No value is given where the hole pulls an empty level under the filled ones, and draws electrons into it, which sudden photoemission need not do. That is so in r²SCAN for N251 in charge +5, and in r²SCAN and PBEsol for O197 in charge +5.", "No value is given where a run didn't converge or gave no result. That is so in PBEsol for N251 in charge +5, and in HSE06 for O197 in charge +5."], "conventions": "A shift is positive where the binding energy is higher, and counts from a layer's mean line in the clean stack: In 3d and O 1s from that of the amorphous In₂O₃ and Hf 4f from that of the amorphous HfO₂. A mean line is that of the layer's regular inner atoms, with their mean initial state and the mean screening of up to three of them. A shift's initial-state part is that of the core's Kohn–Sham level in the ground state, and its final-state part is the rest, which comes from how the hole is screened. Each binding energy is calculated as a difference from the same line in a gas, and put on an absolute scale by the measured N 1s at 405.56 eV in NH₃ (as given in Huang, J. Chem. Theory Comput., 20, 7990, 2024) and O 1s at 539.9 eV in H₂O (as given in Huang, J. Chem. Theory Comput., 20, 7990, 2024). A shift uses no measured value. The valence edge of amorphous In₂O₃ is its bulk's, at the layer's middle in the clean stack, in each functional's own bands, and a crystal's includes spin–orbit coupling. Its distance from this cell's last filled level is our DFT code's, with r²SCAN's for PBEsol. A measurement from the Fermi level is higher by that level's height over the edge. An IAO charge is an atom's charge in our DFT code's intrinsic atomic orbitals, in HSE06, without the hole. Atoms keep their numbers in the clean stack. A depth counts from the plane that divides two layers, which an interface's own atoms can lie on either side of. Interface 1 is amorphous In₂O₃ under amorphous HfO₂. Interface 2 is amorphous In₂O₃ over amorphous HfO₂. Added atoms follow the last. A change is an atom's binding energy with the defect, less its own in the clean stack. Places in Å count from the defect's centre, with z across the layers. In the model of the images the defect is three Gaussian charges of either sign, at that centre and 4 Å above and below it, which add up to its own and are fitted to the far atoms' levels.", "mean_lines_of_the_clean_stack": [{"line": "In 3d", "layer": "amorphous In₂O₃", "inner_atoms": 30, "of_which_a_hole_counts_in_the_mean": 3, "shift_eV": "the zero", "In 3d binding energy from the valence edge of amorphous In₂O₃, less that of gaseous InCl₃ from the vacuum, eV": {"HSE06": -11.24, "r²SCAN": -10.57, "PBEsol": -10.33}, "standard_deviation_of_their_initial_state_shifts_in_PBEsol_eV": 0.19, "slope_of_the_layer's_initial_state_shifts_along_z_in_PBEsol_eV_per_nm": -0.18, "part of the line that is screening by the other layers, in the continuum model, eV": 0.0}, {"line": "O 1s", "layer": "amorphous In₂O₃", "inner_atoms": 43, "of_which_a_hole_counts_in_the_mean": 3, "shift_eV": "the zero", "O 1s binding energy from the valence edge of amorphous In₂O₃, eV": {"HSE06": 527.44, "r²SCAN": 528.15, "PBEsol": 528.51}, "standard_deviation_of_their_initial_state_shifts_in_PBEsol_eV": 0.33, "slope_of_the_layer's_initial_state_shifts_along_z_in_PBEsol_eV_per_nm": -0.18, "part of the line that is screening by the other layers, in the continuum model, eV": 0.0}, {"line": "Hf 4f", "layer": "amorphous HfO₂", "inner_atoms": 21, "of_which_a_hole_counts_in_the_mean": 3, "shift_eV": "the zero", "Hf 4f binding energy from the valence edge of amorphous In₂O₃, less that of gaseous HfF₄ from the vacuum, eV": {"HSE06": -11.4, "r²SCAN": -10.61, "PBEsol": -10.35}, "standard_deviation_of_their_initial_state_shifts_in_PBEsol_eV": 0.19, "slope_of_the_layer's_initial_state_shifts_along_z_in_PBEsol_eV_per_nm": 0.0, "part of the line that is screening by the other layers, in the continuum model, eV": 0.0}, {"line": "O 1s", "layer": "amorphous HfO₂", "inner_atoms": 40, "of_which_a_hole_counts_in_the_mean": 3, "shift_eV": {"HSE06": 0.18, "r²SCAN": 0.19, "PBEsol": 0.23}, "O 1s binding energy from the valence edge of amorphous In₂O₃, eV": {"HSE06": 527.63, "r²SCAN": 528.35, "PBEsol": 528.74}, "standard_deviation_of_their_initial_state_shifts_in_PBEsol_eV": 0.23, "slope_of_the_layer's_initial_state_shifts_along_z_in_PBEsol_eV_per_nm": 0.0, "part of the line that is screening by the other layers, in the continuum model, eV": 0.0}], "the_same_atoms_in_the_clean_stack": [{"atom": "In3", "place": "2.3 Å into the amorphous In₂O₃ from interface 1", "bonds_angstrom": {"O220": 2.048, "O237": 2.075, "O217": 2.076, "O120": 2.145, "O185": 2.34}, "iao_charge": 1.24, "In 3d shift, eV": {"HSE06": -0.21, "r²SCAN": -0.21, "PBEsol": -0.15}, "parts_of_PBEsol's_shift_eV": {"initial_state": -0.2, "final_state": 0.05}}, {"atom": "Hf139", "place": "0.6 Å into the amorphous HfO₂ from interface 1", "bonds_angstrom": {"O197": 2.016, "O237": 2.072, "O107": 2.103, "O113": 2.15, "O243": 2.191, "O224": 2.245}, "iao_charge": 1.65, "Hf 4f shift, eV": {"HSE06": -0.08, "r²SCAN": -0.1, "PBEsol": -0.09}, "parts_of_PBEsol's_shift_eV": {"initial_state": -0.04, "final_state": -0.05}}, {"atom": "O197", "place": "1.7 Å into the amorphous HfO₂ from interface 1", "bonds_angstrom": {"Hf141": 1.954, "Hf139": 2.016, "Hf166": 2.635}, "bond_angles_degrees": [93, 118, 146], "iao_charge": -0.74, "O 1s shift, eV": {"HSE06": -0.47, "r²SCAN": -0.43, "PBEsol": -0.38}, "parts_of_PBEsol's_shift_eV": {"initial_state": -0.76, "final_state": 0.38}}], "with_the_defect": [{"charge": "+5", "net_spin_moment_mu_B": 0, "place": "0.4 Å into the amorphous In₂O₃ from interface 1", "new_bonds_angstrom": {"In2–O216": 2.22, "In3–O107": 2.13, "In3–O226": 2.28, "In5–O111": 2.33, "In5–O220": 2.16, "In7–O111": 2.26, "In7–O202": 2.28, "In8–O64": 2.18, "In12–O96": 2.29, "In13–O107": 2.19, "In13–O217": 2.27, "In16–O184": 2.2, "In17–O57": 2.27, "In21–O120": 2.26, "In23–O78": 2.2, "In24–O60": 2.07, "In28–O125": 2.27, "In31–O180": 2.37, "In31–O207": 2.37, "In31–O218": 2.38, "In38–O225": 2.23, "In42–O209": 2.29, "In46–O88": 2.18, "In49–O127": 2.31, "In50–O240": 2.19, "O61–N251": 1.27, "Hf138–O227": 2.37, "Hf139–O190": 2.09, "Hf149–O219": 2.58, "Hf168–O244": 2.46, "O197–N251": 1.21}, "broken_bonds_angstrom": {"In2–O79": 3.27, "In3–O185": 3.48, "In5–O61": 2.73, "In5–O239": 4.48, "In7–O61": 3.94, "In7–O88": 3.57, "In8–O96": 3.75, "In12–O107": 4.46, "In13–O60": 3.54, "In15–O111": 2.85, "In17–O120": 2.55, "In19–O209": 3.01, "In21–O220": 4.24, "In23–O111": 4.46, "In23–O127": 2.73, "In24–O107": 5.51, "In37–O240": 3.44, "In39–O125": 3.29, "In42–O81": 2.96, "In46–O225": 3.59, "In47–O120": 3.45, "O56–Hf131": 3.05, "O113–Hf142": 3.13, "Hf138–O184": 3.21, "Hf141–O197": 3.93, "Hf166–O197": 4.66, "Hf169–O183": 3.58}, "atoms_with_a_hole": [{"atom": "N251", "which": "added", "place": "0.4 Å into the amorphous In₂O₃ from interface 1", "bonds_angstrom": {"O197": 1.211, "O61": 1.271}, "bond_angles_degrees": [112], "iao_charge": 0.34}, {"atom": "In3", "which": "4.2 Å from the defect's centre", "place": "3.1 Å into the amorphous In₂O₃ from interface 1", "bonds_angstrom": {"O220": 2.027, "O120": 2.067, "O217": 2.114, "O107": 2.129, "O226": 2.278}, "iao_charge": 1.22, "In 3d shift, eV": {"HSE06": 0.58, "r²SCAN": 0.56, "PBEsol": 0.56}, "parts_of_PBEsol's_shift_eV": {"initial_state": 0.59, "final_state": -0.03}, "change_eV": {"HSE06": 0.78, "r²SCAN": 0.77, "PBEsol": 0.72}, "parts_of_PBEsol's_change_eV": {"initial_state": 0.79, "final_state": -0.07}}, {"atom": "Hf139", "which": "3.0 Å from the defect's centre", "place": "0.5 Å into the amorphous HfO₂ from interface 1", "bonds_angstrom": {"O107": 2.0, "O113": 2.045, "O190": 2.089, "O224": 2.12, "O243": 2.141, "O197": 2.204}, "iao_charge": 1.58, "Hf 4f shift, eV": {"HSE06": 0.4, "r²SCAN": 0.35, "PBEsol": 0.3}, "parts_of_PBEsol's_shift_eV": {"initial_state": 0.36, "final_state": -0.06}, "change_eV": {"HSE06": 0.48, "r²SCAN": 0.45, "PBEsol": 0.39}, "parts_of_PBEsol's_change_eV": {"initial_state": 0.4, "final_state": -0.01}}, {"atom": "O197", "which": "bonded to the added N", "place": "0.6 Å into the amorphous In₂O₃ from interface 1", "bonds_angstrom": {"N251": 1.211, "Hf139": 2.204}, "bond_angles_degrees": [124], "iao_charge": -0.27}], "near_atoms_angstrom": {"N251": [0.0, 0.0, 0.0], "O197": [-0.83, -0.86, -0.2], "O61": [0.73, 0.21, -1.02], "O68": [1.16, 2.19, 1.36], "In24": [2.38, 1.56, -0.39], "O224": [-1.95, 0.52, 2.12], "O174": [2.81, -0.04, 1.03], "Hf139": [-2.76, -0.98, 0.85], "O250": [0.72, -3.13, 0.77], "In12": [0.2, -1.1, -3.13], "O107": [-3.29, 0.19, -0.68], "O220": [-1.38, 0.17, -3.12], "Hf145": [-0.79, 2.42, 2.31], "In5": [-0.32, 2.02, -2.78], "O130": [-0.33, -2.87, -2.17], "O183": [1.15, -0.73, 3.42], "Hf166": [2.29, 0.9, 2.78], "In3": [-3.23, -0.53, -2.68]}, "PBEsol's initial-state changes of the near atoms' lines, with no hole, eV": {"O197 1s": 4.02, "O61 1s": 3.72, "O68 1s": 0.78, "In24 3d": 0.74, "O224 1s": 0.78, "O174 1s": 0.66, "Hf139 4f": 0.4, "O250 1s": 1.0, "In12 3d": 1.2, "O107 1s": 0.57, "O220 1s": 1.51, "Hf145 4f": 0.71, "In5 3d": 1.0, "O130 1s": 1.36, "O183 1s": 1.02, "Hf166 4f": 0.63}}], "agreement_of_the_functionals_on_the_changes": {"margin": 0.1, "all methods": {"on_each_atom's_sign": {"agree": 2, "disagree": 0}, "on_each_pair's_order": {"agree": 1, "disagree": 0}}, "r²SCAN against HSE06": {"on_each_atom's_sign": {"agree": 2, "disagree": 0}, "on_each_pair's_order": {"agree": 1, "disagree": 0}, "mean_difference": -0.02, "mean_absolute_difference_as_percent_of_the_mean_size": 3.2, "mean_absolute_difference_in_changes_between_atoms_as_percent_of_their_mean_size": 6.7}, "PBEsol against HSE06": {"on_each_atom's_sign": {"agree": 2, "disagree": 0}, "on_each_pair's_order": {"agree": 1, "disagree": 0}, "mean_difference": -0.075, "mean_absolute_difference_as_percent_of_the_mean_size": 11.9, "mean_absolute_difference_in_changes_between_atoms_as_percent_of_their_mean_size": 10.0}}, "median minutes for one hole on 32 CPUs, with each functional starting from the last one's orbitals": {"PBEsol": 8.0, "r²SCAN": 7.2, "HSE06": 50.1}, "run_times": ["single points of the ground state in VASP, in PBEsol, then r²SCAN, then HSE06, 2 runs (250 atoms): 4,014 to 4,957 s each on 32 vCPUs (AMD EPYC, Intel Xeon).", "single points with a core hole in VASP, in PBEsol, then r²SCAN, then HSE06, 18 runs (250 atoms): 2,867 to 19,481 s each on 32 vCPUs (AMD EPYC, Intel Xeon).", "single points with a core hole in VASP, in PBEsol, then r²SCAN, 2 runs (250 atoms): 6,774 to 9,585 s each on 32 vCPUs (AMD EPYC, Intel Xeon)."]}